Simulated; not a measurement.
{"formula": "Zn3P2", "space_group": "P4_2/nmc", "property": "the gap in a hybrid that is tuned to an exact condition in this crystal", "method": {"name": "an optimally tuned hybrid, starting from the crystal as relaxed in r²SCAN", "program": "Our DFT code; Quantum ESPRESSO 7.5 and the patched development version 8.0dev_s227 for the tuning; Wannier90 4.0.3", "run_in": "an optimally tuned hybrid with spin–orbit coupling", "in_general": "It is a PBE-based variant of Wing et al.'s hybrid (arXiv:2012.03278). Exact exchange has a share 1/ε∞ at long range. At short range it is tuned until removing an electron from a valence Wannier function costs its level's depth. Elements beyond Ni bring spin–orbit coupling. On 16 simple solids' measured cells, ours missed measured gaps by 0.13 eV on average, 0.4 at worst, allowing for omitted zero-point motion. Quantum ESPRESSO gives the energies, Wannier90 the function, pydefect the images' term and our DFT code the bands. Our own scripts find the share and the function's level and spread, and take spin–orbit coupling and off-mesh edges from a simpler hybrid.", "caveats": ["With r²SCAN's permittivity in place of a hybrid's, this version's gaps lay 0.1 eV under the published method's on average in 16 solids, and 0.3 eV under at most."]}, "notes": ["The crystal as relaxed in r²SCAN was calculated, with no atom moved, in a hybrid based on PBE whose share of exact exchange changes smoothly with the distance between electrons, from one value to another, and is half-way at 1.3 Å. That distance, set by a range parameter of 0.2 per bohr, is held fixed. Quantum ESPRESSO and Wannier90 tuned the share, and our DFT code gave the bands."], "structure": {"origin_choice": 2, "cell": {"a": 8.03, "c": 11.336}, "sites": [["Zn", "8g", 0.25, 0.0335, 0.1354], ["Zn", "8g", 0.25, 0.5029, 0.3972], ["Zn", "8g", 0.25, 0.5336, 0.8568], ["P", "4c", 0.75, 0.25, 0.0029], ["P", "4d", 0.25, 0.25, 0.4957], ["P", "8f", 0.0038, 0.9962, 0.25]], "relaxed_in": "r²SCAN", "starting_structure": "a measured one from the Crystallography Open Database"}, "values": {"band_gap_by_the_optimally_tuned_hybrid_in_eV": 1.18, "excess_of_the_least_direct_gap_over_the_band_gap_by_the_optimally_tuned_hybrid_in_eV": 0, "tuned_share_of_exact_exchange_at_short_range_in_%": 23.9, "spread_of_the_Wannier_function_that_it's_tuned_on_in_Å²": 3.08}, "notes_on_the_results": {"notes": ["At long range the share is 8.6%, the inverse of the electronic permittivity, which by perturbation theory in r²SCAN is 11.7, the mean of the principal values 11.6, 11.6 and 11.7.", "The share at short range was tuned on a Wannier function of the topmost isolated valence bands (21 per formula unit). Of the functions nearest to P, which make up 91% of the levels near the valence top, it had the highest mean level in a first trial. Its centre is at P, and its spread is 3.08 Å².", "In exact theory, taking an electron out of the highest filled level costs just that level's depth. A solid's bands are too spread out to show whether a hybrid obeys this, so it is asked of the function. In a cell of 80 atoms, with 0.16 eV added for the hole's periodic images, taking the electron out cost 0.01 eV more than the depth at a share of 23%, and 0.05 eV less than the depth at a share of 27%. A straight line through those gives the tuned share, 23.9%. An error of a tenth in the images' term would move that by 1.0 points.", "Band gap in the tuned hybrid, with spin–orbit coupling: 1.18 eV, direct, at Γ. Without the coupling the band gap is 1.20 eV. The change that the coupling makes was found on a coarser k-mesh."]}, "run_times": {"this_calculation": ["Our DFT code, r²SCAN DFPT permittivity and Born charges with their ground state (40 atoms, 64 k-points, 240-point k-mesh for the field's response in a reduced basis): 39 min on 32 vCPUs (Intel Xeon).", "pydefect, image-charge correction: 2 s on 4 vCPUs (Intel Xeon).", "Our DFT code, PBE-based global hybrid single point (40 atoms, 3×3×3 k-mesh): 96 s on 32 vCPUs (AMD EPYC).", "Our DFT code, PBE-based global hybrid single point (40 atoms, 4 k-points): 87 s on 16 vCPUs (AMD EPYC).", "Our DFT code, PBE-based global hybrid single point with band energies (40 atoms, 3×3×3 k-mesh, bands at 3 k-points): 2.6 min on 32 vCPUs (AMD EPYC).", "Our DFT code, PBE-based global hybrid single point with band energies (40 atoms, 4 k-points, bands at 3 k-points): 4.3 min on 16 vCPUs (Intel Xeon).", "Our DFT code, range-separated hybrid single point (40 atoms, 3×3×3 k-mesh): 91 s on 32 vCPUs (AMD EPYC).", "Our DFT code, range-separated hybrid single point (40 atoms, 4 k-points): 2.0 min on 16 vCPUs (AMD EPYC).", "Our DFT code, r²SCAN+SOC single point with band energies (40 atoms, 3×3×3 k-mesh, with a search for the band edges over many further k-points): 45 min on 16 vCPUs (AMD EPYC).", "Our DFT code, PBE-based global hybrid+SOC single point (40 atoms, 4 k-points): 11 min on 32 vCPUs (Intel Xeon)."]}}